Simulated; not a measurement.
{"formula": "Rb2SrThS4", "space_group": "P2/m", "property": "point defect", "of": {"defect": "F on S's site", "site": ["S", "2m", 0.2556, 0, 0.701]}, "method": {"name": "r²SCAN+rVV10 supercell at one k-point, searched from several starting structures in PBEsol, corrected for its size, and set against HSE06's band edges", "program": "VASP 6.6.1, with our DFT code for the band edges and the permittivity, and pydefect 0.10.1 for the correction"}, "notes": ["Charges from +1 to −1 were calculated, in a supercell of 48 atoms whose images lie 11.3 Å apart. There, at one mean-value k-point, away from Γ, VASP relaxed eleven defect structures with PBEsol, and then, with r²SCAN+rVV10, the best at each charge that the defect held. A relaxation stops, often at its first step in the second functional, once it is predicted to gain under 4 meV more in the first or 8 meV in the second, and that gain is counted. One that runs out of steps may have up to 50 meV left. The size correction (after Kumagai and Oba) uses a static permittivity of 7.2 to 12.3 by axis. Of two sites it is on the one that is lowest at a charge of +1, by 0.52 eV in PBEsol. Its other charges were started only there, and on another site its levels may differ.", "The remaining notes are on the crystal's structure and ground state.", "The gap in r²SCAN+rVV10 is typically 20 to 30% too narrow, by our tests."], "caution": "Some of these results are doubtful; see the notes after them.", "values": {"host_band_gap_eV": 3.2, "stable_charges": [1, 0], "further_charges_may_be_stable": true, "transition_levels": [{"charges": "+1/0", "above_valence_band_eV": 2.87, "below_conduction_band_eV": 0.34, "kind": "electron localised at the defect"}], "formation_energy_with_fermi_level_at_valence_band_top_eV": {"+1": -2.23, "0": 0.63}, "formation_energy_with_fermi_level_in_mid_gap_eV": -0.63, "growth_for_these_energies": {"favours_the_defect": "most", "chemical_potentials_from_elements_at_0_K_eV": {"F": -5.83, "S": -3.78}, "in_equilibrium_with": ["solid Rb₂ThS₃ from Alexandria", "solid RbF from the Materials Project", "solid ThS from the Materials Project"]}, "unpaired_electrons": {"+1": 0, "0": 1}, "capture_of_a_carrier": {"charge_before": 0, "captures": "hole", "zero_phonon_line_eV": 2.87, "relaxation_energy_eV": 0.5, "mean_phonon_energy_meV": 27, "huang_rhys_factor": 18.4, "classical_barrier_to_nonradiative_capture_eV": 2.8, "emission_peak_if_radiative_eV": 2.37, "emission_width_at_300_K_eV": 0.4}}, "structure": {"cell": {"a": 7.405, "b": 4.277, "c": 7.987, "beta": 107.87}, "sites": [["Rb", "1a", 0, 0, 0], ["Rb", "1e", 0.5, 0.5, 0], ["Sr", "1f", 0, 0.5, 0.5], ["Th", "1g", 0.5, 0, 0.5], ["S", "2m", 0.2556, 0, 0.701], ["S", "2n", 0.2831, 0.5, 0.3007]], "relaxed_in": "r²SCAN+rVV10", "starting_structure": "a calculated one from the Alexandria database"}, "ground_state": {"method": "r²SCAN+rVV10", "program": "our DFT code", "energy_above_hull_meV_per_atom": 1, "magnetic_order": "none"}, "notes_on_the_results": {"notes": ["Aligned by the mean electrostatic potential, HSE06's valence-band top lies 0.37 eV below r²SCAN+rVV10's, and its conduction-band bottom 0.17 eV above r²SCAN+rVV10's, whose gap is 2.66 eV with the supercell's settings. These values leave out spin–orbit coupling, which hardly changes the ground state's gap. Unless it is said below, a deep level stays put while those edges move, so its depth changes by that edge's shift.", "At the level (+1/0) the electron is localised on a pair of Th that were 4.27 Å apart. Its energy is taken from the orbital that it fills, in the distorted cell with that orbital empty, since r²SCAN would spread it out, and moves with the conduction-band bottom from r²SCAN to HSE06. It isn't known whether the defect can turn negative, since no starting structure put a second electron into the first one's distortion.", "At a charge of +1, it has 1 Th at 2.34 Å and 2 Sr at 2.82 to 2.85 Å, where S had 1 Th at 2.76 Å, 2 Sr at 2.98 Å and 3 Rb at 3.30 to 3.47 Å (of which 3 Rb are now 3.68 to 4.21 Å away), and lies 0.6 Å off the site. At a charge of 0 the defect has the localised electron. It is shared by two Th, which close from 4.27 to 4.07 Å and hold 41% and 37% of its orbital.", "These energies put the crystal 1 meV per atom above its competing phases of other formulas, which is within the functional's error, so it is taken as level with them, which narrows the chemical potentials' range or fixes them.", "At a charge of 0 the defect can capture a hole from the valence-band top, which frees 2.87 eV. The atoms then move, by 3.0 amu^½ Å in mass-weighted distance, and give 0.50 eV to phonons, so the emission peaks at 2.37 eV. Of that relaxation, 0.23 eV is the correction for the cell's size, mostly for the ions' polarisation beyond it. The motion and its forces are only those within the cell. By the forces that set off that motion, the phonons' mean energy is 27 meV, and so the Huang–Rhys factor is 18. That makes the band 0.27 eV wide at half its height in the cold, and 0.40 eV at 300 K. The two states' parabolas cross 2.8 eV up, which is the classical barrier to capture without light. Any error in HSE06's gap passes into these energies. Stiff modes rule the phonons' mean energy, so the Huang–Rhys factor is a lower bound. The hole is taken from its band's edge, though by this method it first traps itself in this crystal, by 0.19 eV, which would lower the zero-phonon line by as much. In our tests in GaN, this method's emission peaks were 0.15 to 0.9 eV too low.", "Much of the conduction-band bottom lies on Th, whose 5f levels r²SCAN+rVV10 misplaces, so the defect's levels are less sure than usual. At a charge of −1 the extra electrons spread widely from each of the search's usual starting structures that settled in PBEsol, whose conduction band lies too low. So four distorted starting structures were relaxed again at a k-point where that band lies 0.15 eV higher. None gave a settled structure with those electrons localised in the gap. A DX centre isn't ruled out.", "F₂ is taken as no richer than at 1000 K and 1 bar, and all else is at 0 K. With the Fermi level less than 2.23 eV above the valence-band top its energy is below zero, so it would form until it had pushed the Fermi level back.", "Only the nearest neighbours are listed, so longer bonds may be left out. HSE06 often makes so wide a gap too narrow, by a few tenths of an eV or, in the widest, by over 2 eV, so levels may lie further from one edge or both than is given, and one just inside the true gap may be missed. The edges' error also passes into the formation energies of charged states, and of those with a shallow or localised carrier."], "on_the_method": {"known_error": "Twenty donors' levels were 0.15 eV from measured ones on average, but the seven deeper than 0.1 eV were 0.4 off and the worst 1.4; formation energies were 0.5 eV off for Schottky and Frenkel pairs, nearly all in halides, and a like calculation of neutral oxygen vacancies was 0.8 eV off."}}, "run_times": {"this_property": ["Our DFT code, r²SCAN single point, 2 runs (8 atoms): 8 s (36 k-points) and 12 s (168 k-points) on 4 vCPUs.", "Our DFT code, r²SCAN single point with band energies, 3 runs (8 atoms): from 12 s (36 k-points, bands at 30 k-points) to 15 s (36 k-points, bands at 108 k-points) on 4 vCPUs, summing to 40 s.", "Our DFT code, HSE06 single point with band energies (8 atoms, 48 k-points, bands at 4 k-points): 67 s on 16 vCPUs (Intel Xeon).", "Our DFT code, r²SCAN DFPT Γ-point phonons, permittivity and Born charges with their ground state (8 atoms, 60 k-points, further k-points of its own for the field's response): 36 s on 16 vCPUs (Intel Xeon).", "pydefect, finite-size charge corrections, 14 runs: 2 to 4 s each on 4 vCPUs (AMD EPYC), summing to 34 s.", "Its runs, timed or not, include those on the perfect crystal, and any on an element, but not those behind its hull of competing phases."]}}